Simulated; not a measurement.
{"formula": "MgHgZn2Se4", "space_group": "I-42m", "property": "Seebeck coefficient against doping and temperature", "of": {"carriers": "holes"}, "method": {"name": "Boltzmann equation at a constant relaxation time, on r²SCAN's bands with spin–orbit coupling and without rVV10", "program": "The DFT code and BoltzTraP2 26.3.1"}, "notes": ["BoltzTraP2 interpolated the bands from 93 k-points that symmetry leaves distinct, and misses further points near the edges by about 1 meV.", "Each mass is that of one parabolic band with as many holes and the same conductivity or Seebeck coefficient.", "The values without an axis are for grains of all orientations side by side.", "While one sign of carrier conducts, the coefficient depends on how the relaxation time changes with energy, and not on its length. The second set of values has scattering in proportion to the density of states, which in doped crystals missed measurements by more, nearly always falling short, and sometimes had the wrong sign.", "Doping only moves the Fermi level in the static crystal's bands, which is crude at 10²¹ per cm³. Phonon drag and polarons are left out, and whether the crystal can be so doped or so heated isn't calculated.", "The remaining notes are on the crystal's structure and ground state.", "The gap in r²SCAN+rVV10 is typically 20 to 30% too narrow, by our tests.", "With spin–orbit coupling a gap in r²SCAN+rVV10 is usually too narrow, so it needn't be nearer the real one than the gap without."], "caution": "Some of these results are doubtful; see the notes after them.", "values": {"net_doping_per_cm3": [1e+18, 1e+19, 1e+20, 1e+21], "seebeck_coefficient_microvolt_per_K": {"300 K": [500, 311, 153, 54], "600 K": [629, 432, 246, 105], "900 K": [700, 503, 310, 146]}, "seebeck_coefficient_with_scattering_by_density_of_states_microvolt_per_K": {"300 K": [368, 188, 84, 20], "600 K": [519, 324, 156, 46], "900 K": [590, 401, 215, 73]}, "seebeck_coefficient_by_axis_microvolt_per_K": {"a": {"300 K": [493, 305, 152, 54], "600 K": [627, 431, 245, 105], "900 K": [699, 502, 309, 145]}, "c": {"300 K": [518, 325, 156, 53], "600 K": [633, 436, 247, 105], "900 K": [702, 505, 311, 148]}}, "conductivity_over_relaxation_time_1e18_per_ohm_m_s": {"300 K": [0.034, 0.33, 3.1, 27], "600 K": [0.03, 0.3, 2.9, 26], "900 K": [0.028, 0.28, 2.7, 25]}, "conductivity_over_relaxation_time_by_axis_1e18_per_ohm_m_s": {"a": {"300 K": [0.037, 0.36, 3.2, 28], "600 K": [0.031, 0.31, 3.0, 27], "900 K": [0.029, 0.29, 2.8, 26]}, "c": {"300 K": [0.029, 0.29, 2.9, 25], "600 K": [0.028, 0.28, 2.7, 24], "900 K": [0.026, 0.26, 2.5, 23]}}, "undoped_seebeck_coefficient_microvolt_per_K": {"900 K": -555}, "undoped_seebeck_coefficient_with_scattering_by_density_of_states_microvolt_per_K": {"900 K": -768}, "undoped_seebeck_coefficient_by_axis_microvolt_per_K": {"a": {"900 K": -552}, "c": {"900 K": -560}}, "undoped_conductivity_over_relaxation_time_1e18_per_ohm_m_s": {"900 K": 0.00098}, "undoped_conductivity_over_relaxation_time_by_axis_1e18_per_ohm_m_s": {"a": {"900 K": 0.001}, "c": {"900 K": 0.00093}}, "undoped_carriers_of_each_sign_per_cm3": {"900 K": 5100000000000000.0}, "fermi_level_below_the_valence_band_top_eV": {"300 K": [-0.07, -0.01, 0.07, 0.25], "600 K": [-0.22, -0.1, 0.03, 0.23], "900 K": [-0.4, -0.22, -0.04, 0.21]}, "conductivity_mass_in_electron_masses": {"300 K": [0.82, 0.84, 0.91, 1.1], "600 K": [0.94, 0.94, 0.96, 1.1], "900 K": [1.0, 1.0, 1.0, 1.1]}, "seebeck_mass_in_electron_masses": {"300 K": [1.1, 1.1, 1.4, 1.8], "600 K": [1.4, 1.4, 1.5, 1.9], "900 K": [1.7, 1.7, 1.7, 2.0]}, "highest_power_factor_over_relaxation_time_1e10_W_per_m_K2_s": {"300 K": 7.9, "600 K": 29, "900 K": 53}, "doping_at_that_power_factor_per_cm3": {"300 K": 2e+20, "600 K": 1e+21, "900 K": 1e+21}, "seebeck_coefficient_at_that_power_factor_microvolt_per_K": {"300 K": 108, "600 K": 105, "900 K": 146}, "gap_of_these_bands_eV": 1.38}, "structure": {"cell": {"a": 5.789, "c": 11.845}, "sites": [["Mg", "2a", 0, 0, 0], ["Hg", "2b", 0, 0, 0.5], ["Zn", "4d", 0, 0.5, 0.25], ["Se", "8i", 0.2421, 0.2421, 0.1352]], "relaxed_in": "r²SCAN+rVV10", "starting_structure": "a calculated one from the Alexandria database"}, "ground_state": {"method": "r²SCAN+rVV10", "program": "dft", "energy_above_hull_meV_per_atom": 29, "magnetic_order": "none"}, "notes_on_the_results": {"notes": ["The bands have a gap of 1.38 eV, against a gap of 1.49 eV without spin–orbit coupling.", "Within 0.3 eV of their top, the valence bands have maxima at Γ (one valley) and at Γ (one valley, 0.06 eV lower).", "The undoped values hang on the gap, and the coefficient above all on the assumption that electrons and holes have the same relaxation time. At 900 K they hold only for a perfect crystal, since a real one's defects can outnumber so few carriers. At 300 and 600 K the gap is too wide for the sums to give them.", "The highest power factor is sought among the dopings of 10¹⁷ to 10²¹ per cm³ that give the coefficient the carriers' own sign, and leave the Fermi level within 0.5 eV of the gap. At 600 and 900 K it is still rising at one of those limits."], "on_the_method": {"known_error": "In our only tests with gaps over 1 eV in r²SCAN, on three oxides and TiCoSb, whose gaps reach 2.2 eV, it fell short of all 14 measured coefficients, typically by a third."}}, "run_times": {"this_property": ["r²SCAN single point, 2 runs (8 atoms): 5 s (75 k-points) and 17 s (200 k-points) on 4 vCPUs (AMD EPYC).", "r²SCAN single point with band energies, 2 runs (8 atoms, 75 k-points): 11 s (bands at 3 k-points) and 13 s (bands at 49 k-points) on 4 vCPUs (AMD EPYC).", "r²SCAN+SOC single point with band energies, 3 runs (8 atoms, 75 k-points): from 17 s (bands at 27 k-points) to 30 s (bands at 62 k-points) on 16 vCPUs (AMD EPYC), summing to 68 s.", "r²SCAN+SOC single point with band energies (8 atoms, 75 k-points, bands at 12 k-points): 36 s on 4 vCPUs (AMD EPYC).", "BoltzTraP2, band interpolation and Boltzmann transport (8 atoms, 12 bands, 93 irreducible k-points): 7 s on 4 vCPUs (Intel Xeon).", "BoltzTraP2, band interpolation and search for valleys (8 atoms, 12 bands, 93 irreducible k-points): 7 s on 4 vCPUs (Intel Xeon).", "Together these used 25 vCPU-minutes."]}}